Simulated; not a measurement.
{"formula": "Ni4Rh3Zn", "space_group": "I4/mmm", "property": "relaxed structure and formation energy", "method": {"name": "r²SCAN", "program": "dft", "known_error": "On magnetic metals in our tests, it missed measured formation enthalpies by 0.08 eV per atom and volumes by 2% on average. Its competing phases and elements may have used any of our builds. Put on one zero, their energies agreed within 0.13 meV per atom in nine of ten, but about one magnetic run in fifty ended in another state."}, "notes": ["A learned potential took the relaxation's first steps, and DFT finished it. No distortion of lower symmetry was looked for, except any that an order of spins or orbitals brings, so the crystal may be unstable against one.", "The hull is built from a list of measured and predicted phases of these elements, in the same method. Most of those were relaxed by a learned potential and then loosely by DFT, which in a few left the potential's cell as it was.", "In our tests the cohesive energies of 22 transition metals missed by 0.4 eV per atom on average, and a compound carries its elements' errors in proportion.", "The states at the Fermi level are averaged over about 0.1 eV.", "A label such as Rh1 counts that element's sites, in the structure's order.", "The formation energy is relative to ferromagnetic fcc Ni, fcc Rh and hcp Zn.", "Our list of phases has no other structure of this formula, so none was compared.", "The calculation leaves out spin–orbit coupling, which is strong on Rh, and can change or remove the moments, and with them the order and any gap.", "r²SCAN can give a metal moments that are too large, or that the real one lacks, and can choose the wrong order."], "values": {"formation_energy_eV_per_atom": -0.046, "energy_above_hull_meV_per_atom": 64, "cohesive_energy_eV_per_atom": 4.6, "band_gap_eV": 0.0, "states_at_fermi_level_per_eV_per_atom": 0.83, "unenhanced_sommerfeld_coefficient_mJ_per_K2_per_mol_of_atoms": 1.97, "density_g_per_cm3": 10.29, "volume_Å3_per_atom": 12.28, "magnetic_order": "ferromagnetic", "kind_of_order_is_decided_in_this_method": true, "net_moment_μB_per_formula_unit": 5.55, "dimensions_of_bonding": 3, "is_polar": false, "nearest_neighbours_Å": {"Ni–Rh": 2.56, "Rh–Zn": 2.59}, "neighbours": {"Ni": "6 Rh (2 at 2.56, 2 at 2.59 and 2 at 2.60 Å), 4 Ni at 2.59 Å and 2 Zn at 2.60 Å [cuboctahedron]", "Rh1": "4 Zn at 2.59 Å and 8 Ni at 2.60 Å [cuboctahedron]", "Rh2": "8 Ni (4 at 2.56 and 4 at 2.59 Å) and 4 Rh at 2.60 Å [cuboctahedron]", "Zn": "4 Rh at 2.59 Å and 8 Ni at 2.60 Å [cuboctahedron]"}, "shortest_distances_of_other_pairs_Å": {"Zn–Zn": 3.67}, "lowest_mixture_of_other_formulas": [{"formula": "Ni4Rh", "space_group": "I4/m", "share_of_atoms": 0.625, "formation_energy_eV_per_atom": -0.002, "structure_is_from": "Alexandria"}, {"formula": "RhZn", "space_group": "Pm-3m", "share_of_atoms": 0.25, "formation_energy_eV_per_atom": -0.436, "structure_is_from": "the Materials Project"}, {"formula": "Rh", "share_of_atoms": 0.125}], "energy_above_that_mixture_meV_per_atom": 64}, "structure": {"cell": {"a": 3.669, "c": 14.589}, "sites": [["Ni", "8g", 0, 0.5, 0.1261], ["Rh", "2a", 0, 0, 0], ["Rh", "4e", 0, 0, 0.2518], ["Zn", "2b", 0, 0, 0.5]], "relaxed_in": "r²SCAN", "before_relaxation": {"source": "a calculated one from the Alexandria database", "space_group": "I4/mmm", "cell": {"a": 3.713, "c": 14.728}, "sites": [["Ni", "8g", 0, 0.5, 0.1263], ["Rh", "2a", 0, 0, 0], ["Rh", "4e", 0, 0, 0.2506], ["Zn", "2b", 0, 0, 0.5]]}}, "run_times": {"relaxation_and_ground_state": ["The learned potential PET-OMat, first guess at the structure, which DFT may not use (8 atoms): 8 s on 4 vCPUs (Intel Xeon).", "r²SCAN single point, 13 runs (8 atoms): from 9 s (100 k-points, spin-polarised) to 46 s (512 k-points, spin-polarised, light settings) on 4 vCPUs (Intel Xeon), summing to 6.0 min.", "r²SCAN relaxation, 2 runs (8 atoms): 8 s (400 k-points, spin-polarised, 5 steps) and 8 s (1,125 k-points, 4 steps) on 16 vCPUs (AMD EPYC).", "r²SCAN relaxation (8 atoms, 400 k-points, 6 steps): 23 s on 4 vCPUs (Intel Xeon).", "r²SCAN single point with band energies (8 atoms, 1,125 k-points, bands at 184 k-points, spin-polarised): 14 s on 16 vCPUs (AMD EPYC).", "Together these used 34 vCPU-minutes."]}}